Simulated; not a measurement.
{"material": "amorphous Y₅₈Ta₄₂ oxide", "family": "amorphous high-κ oxides", "design": {"base": "Ta", "second": "Y", "second_percent": 58, "third": null, "third_percent": 0, "fourth": null, "fourth_percent": 0, "nitrogen": 0}, "nominal_atomic_percent": {"O": 65.75, "Ta": 14.38, "Y": 19.86}, "method": "One cell of this glass, which learned potentials quenched from the melt and DFT then relaxed. One cell's values scatter about the glass's. Springs kept the hot anions from pairing. So fast a quench leaves more disorder than a real glass has, and the composition may really crystallise or unmix. VASP then calculated the cells in r²SCAN+rVV10 at one k-point, without spin. A cell counts as relaxed if no force is over 0.15 eV/Å. A learned potential proposes how the ions follow a strain or a field, and directions in which it slides are pinned. That can leave one cell's modulus a fifth too high. The moduli are Voigt's averages, an upper bound. Neighbours are counted within 1.32 times the cation's usual distance to its three nearest anions, and their means are over the cations. The mean bond length averages each kind of bond's median. The formation energy is from the elements' crystals and molecules, whose runs had their own cutoff and k-meshes, with no correction. The electrons' responses are plain r²SCAN's. The spectrum is of independent electrons on a finer mesh, with the empty bands raised by HSE06's shift. Tauc's line is fitted where α is 30,000 to 200,000 per cm, and no gap is given where it ends well below the cells' lowest transitions. The index is at 633 nm, from ε∞ in a finite field, with that spectrum's dispersion.", "check_against_measurements": {"summary": "Against measurements on dense films and bulk glasses of oxides and oxynitrides, this method's mean error, and its root-mean-square error in a change, were: density 1% low and 5% (45 cases); Young's modulus 18% low and 21% (29 cases); index 1% high and 3% (34 cases); dielectric constant κ 3% low and 37% (76 cases); Tauc gap 13% low and 23% (31 cases, and 1 with no value). Over amorphous materials of all sorts, they were 1% high and 2% for 50 bond lengths, and 1% high and 13% for 53 coordination numbers. No formation energy or thermal conductivity was compared.", "properties": {"density": {"bar": "met", "least_change_taken_as_resolved": "12%"}, "Young's modulus": {"bar": "missed, with an error in a change of 21% (23% among films), against a bar of 11% and 64% for predicting no change", "least_change_taken_as_resolved": "26%"}, "refractive index": {"bar": "missed, with an error in a change of 4.1% among films, against a bar of 3.5% and 19% for predicting no change", "least_change_taken_as_resolved": "7%"}, "dielectric constant κ": {"bar": "missed, with an error in a change of 37% (45% among films), against a bar of 15% and 90% for predicting no change", "least_change_taken_as_resolved": "57%"}, "Tauc gap": {"bar": "missed, with an error in a change of 23%, against a bar of 9% and 39% for predicting no change", "least_change_taken_as_resolved": "26%"}, "mean bond length": {"bar": "missed, with an error in a change of 2.7% among films, against a bar of 2% and 22% for predicting no change", "least_change_taken_as_resolved": "4%"}, "mean coordination number": {"bar": "missed, with an error in a change of 13% (15% among films), against a bar of 10% and 69% for predicting no change", "least_change_taken_as_resolved": "17%"}}}, "atoms_in_the_cell": {"O": 66, "Ta": 15, "Y": 19}, "density_g_per_cm3": 6.642, "youngs_modulus_gpa": 110.85, "mean_coordination": 6.265, "mean_bond_length_angstrom": 2.174, "formation_energy_ev_per_atom": -3.508, "static_dielectric_constant": 17.535, "refractive_index": 2.033, "tauc_gap_ev": 5.055, "bulk_modulus_gpa": 94.367, "shear_modulus_gpa": 42.497, "electronic_dielectric_constant": 3.998, "hse06_gap_between_levels_at_gamma_ev": 4.909, "failures": [], "structure_from_the_learned_potential": {"cubic_cell_side_angstrom": 11.116, "positions_angstrom": {"O": [[6.98, 4.026, 4.091], [7.595, 0.413, 4.981], [9.021, 3.338, 5.918], [8.887, 1.354, 2.523], [10.643, 4.092, 10.109], [10.357, 7.681, 7.494], [0.999, 6.926, 3.767], [4.425, 5.344, 9.065], [9.854, 5.643, 4.829], [1.122, 6.067, 1.091], [5.213, 9.259, 11.011], [5.852, 6.224, 10.939], [6.9, 3.358, 11.016], [1.483, 0.7, 10.74], [1.725, 2.264, 6.263], [4.156, 7.835, 7.83], [8.051, 9.222, 10.593], [1.514, 2.796, 0.897], [7.529, 5.767, 6.842], [10.316, 6.972, 10.39], [0.678, 0.502, 2.241], [4.771, 10.29, 2.393], [9.042, 4.117, 1.427], [0.391, 4.169, 3.101], [6.549, 0.945, 1.335], [2.88, 2.655, 3.748], [10.139, 9.885, 1.533], [10.776, 1.454, 4.761], [5.364, 4.263, 1.701], [4.726, 2.73, 9.691], [3.953, 0.444, 10.125], [8.495, 6.939, 1.788], [10.793, 10.068, 5.449], [3.852, 0.963, 7.193], [8.314, 5.291, 9.622], [4.135, 3.567, 6.297], [6.562, 0.309, 10.042], [2.237, 9.638, 1.536], [9.602, 8.284, 3.709], [1.4, 10.371, 7.513], [2.05, 2.688, 9.125], [7.506, 9.954, 2.708], [6.54, 7.825, 8.84], [1.439, 6.06, 9.016], [9.633, 1.921, 0.09], [3.433, 6.321, 2.883], [6.482, 1.846, 7.579], [7.317, 6.555, 4.398], [3.234, 7.353, 10.718], [10.377, 10.831, 10.248], [2.412, 0.067, 5.087], [3.408, 4.085, 0.14], [5.937, 7.635, 2.483], [3.878, 1.384, 1.25], [5.379, 10.26, 8.099], [10.548, 0.846, 7.509], [4.575, 6.538, 5.233], [0.997, 8.903, 10.355], [2.154, 8.145, 5.765], [0.265, 4.235, 7.374], [8.314, 10.223, 7.953], [7.224, 8.957, 4.945], [4.96, 1.029, 4.466], [4.934, 9.571, 5.292], [8.848, 2.554, 8.864], [2.028, 5.173, 5.589]], "Ta": [[0.635, 10.371, 0.624], [8.847, 3.629, 10.437], [4.66, 7.139, 9.473], [2.659, 6.671, 4.733], [3.567, 2.083, 5.452], [6.967, 9.733, 9.105], [0.736, 0.462, 6.065], [5.136, 0.009, 0.571], [7.751, 8.072, 3.194], [2.844, 2.15, 10.753], [1.087, 6.996, 10.568], [5.272, 4.347, 10.864], [6.15, 10.577, 4.226], [5.14, 1.137, 8.554], [8.161, 4.916, 5.342]], "Y": [[8.563, 0.039, 0.566], [3.405, 9.776, 6.838], [5.539, 5.676, 3.401], [8.014, 7.048, 10.816], [11.05, 1.892, 9.398], [6.161, 7.572, 6.297], [10.64, 9.642, 8.466], [9.634, 10.772, 3.657], [10.925, 7.878, 5.415], [10.457, 6.05, 2.522], [10.692, 2.484, 1.949], [2.789, 0.369, 2.898], [0.146, 3.67, 5.308], [2.438, 4.365, 7.748], [10.23, 5.664, 8.435], [4.018, 8.252, 1.547], [8.462, 1.426, 6.886], [7.28, 2.889, 2.184], [2.405, 4.346, 2.141]]}}, "structure_relaxed_by_dft": {"cubic_cell_side_angstrom": 11.092, "positions_angstrom": {"O": [[6.968, 4.011, 4.086], [7.578, 0.412, 4.979], [9.016, 3.323, 5.907], [8.851, 1.339, 2.512], [10.63, 4.116, 10.098], [10.323, 7.669, 7.478], [1.008, 6.938, 3.747], [4.442, 5.35, 9.082], [9.844, 5.634, 4.834], [1.127, 6.067, 1.093], [5.173, 9.179, 10.919], [5.833, 6.245, 10.946], [6.885, 3.352, 10.994], [1.493, 0.692, 10.715], [1.729, 2.267, 6.243], [4.163, 7.828, 7.832], [8.023, 9.22, 10.581], [1.497, 2.791, 0.892], [7.526, 5.742, 6.857], [10.271, 6.964, 10.378], [0.677, 0.488, 2.233], [4.763, 10.237, 2.359], [9.005, 4.095, 1.428], [0.386, 4.177, 3.104], [6.522, 0.923, 1.316], [2.871, 2.656, 3.723], [10.101, 9.861, 1.515], [10.764, 1.458, 4.713], [5.341, 4.254, 1.704], [4.716, 2.711, 9.69], [3.937, 0.419, 10.073], [8.451, 6.891, 1.81], [10.763, 10.041, 5.448], [3.849, 0.968, 7.156], [8.282, 5.284, 9.613], [4.14, 3.578, 6.275], [6.526, 0.297, 10.011], [2.236, 9.608, 1.526], [9.586, 8.249, 3.695], [1.408, 10.364, 7.493], [2.06, 2.687, 9.094], [7.484, 9.927, 2.718], [6.553, 7.808, 8.8], [1.431, 6.06, 8.965], [9.64, 1.927, 0.106], [3.428, 6.302, 2.883], [6.475, 1.881, 7.561], [7.297, 6.537, 4.419], [3.188, 7.329, 10.706], [10.357, 10.824, 10.213], [2.418, 0.074, 5.068], [3.397, 4.075, 0.135], [5.916, 7.614, 2.494], [3.878, 1.36, 1.228], [5.398, 10.25, 8.038], [10.545, 0.874, 7.48], [4.56, 6.507, 5.239], [0.981, 8.883, 10.327], [2.152, 8.134, 5.771], [0.255, 4.204, 7.384], [8.332, 10.216, 7.925], [7.214, 8.936, 4.964], [4.945, 1.021, 4.423], [4.902, 9.53, 5.245], [8.837, 2.54, 8.864], [1.995, 5.171, 5.588]], "Ta": [[0.633, 10.35, 0.613], [8.834, 3.633, 10.442], [4.661, 7.173, 9.499], [2.654, 6.662, 4.732], [3.561, 2.086, 5.434], [6.972, 9.706, 9.06], [0.738, 0.469, 6.04], [5.117, 11.067, 0.535], [7.725, 8.043, 3.209], [2.844, 2.147, 10.726], [1.08, 6.973, 10.534], [5.261, 4.352, 10.833], [6.14, 10.545, 4.211], [5.141, 1.14, 8.523], [8.145, 4.901, 5.342]], "Y": [[8.55, 0.058, 0.55], [3.405, 9.756, 6.828], [5.526, 5.648, 3.405], [8.007, 7.051, 10.815], [11.031, 1.925, 9.372], [6.148, 7.54, 6.314], [10.627, 9.634, 8.436], [9.613, 10.739, 3.645], [10.904, 7.855, 5.409], [10.443, 6.059, 2.514], [10.675, 2.466, 1.994], [2.797, 0.356, 2.886], [0.141, 3.667, 5.305], [2.434, 4.373, 7.734], [10.184, 5.659, 8.412], [3.988, 8.2, 1.556], [8.451, 1.424, 6.88], [7.239, 2.863, 2.182], [2.398, 4.338, 2.136]]}}, "run_times": ["melt and quench on the learned potential PET-MAD-S 1.6 (with VASP's single points, to correct its pressure), 6 runs (99 to 100 atoms): 2,958 to 6,740 s each on 4 vCPUs (AMD EPYC, Intel Xeon).", "r²SCAN+rVV10 relaxation in VASP, 6 runs (99 to 100 atoms): 311 to 1,759 s each on 16 vCPUs (AMD EPYC, Intel Xeon).", "r²SCAN response to a field in VASP, 4 runs (99 to 100 atoms): 2,171 to 2,618 s each on 16 vCPUs (AMD EPYC).", "r²SCAN+rVV10 force constants in VASP, 4 runs (99 to 100 atoms): 474 to 884 s each on 16 vCPUs (AMD EPYC, Intel Xeon).", "r²SCAN+rVV10 elastic constants in VASP, 6 runs (99 to 100 atoms): 927 to 1,880 s each on 16 vCPUs (AMD EPYC, Intel Xeon).", "HSE06 levels in VASP, 4 runs (99 to 100 atoms): 253 to 448 s each on 16 vCPUs (AMD EPYC).", "r²SCAN optical spectrum in VASP, 4 runs (99 to 100 atoms): 838 to 1,504 s each on 16 vCPUs (AMD EPYC)."]}